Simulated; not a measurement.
{"formula": "HfZrAl6", "space_group": "I4mm", "property": "plasma frequency and Fermi velocity", "method": {"name": "r²SCAN", "program": "The DFT code and BoltzTraP2 26.3.1", "known_error": "In our tests on 28 metals, its plasma frequencies missed the measured ones by 13% in the median and were mostly too high, most of all in the magnets Fe and FeSn, at 1.7 and 2.6 times the measured."}, "notes": ["BoltzTraP2 interpolated the bands from 351 irreducible k-points. The sums over the Fermi surface are at 300 K, without spin–orbit coupling. The plasma frequency is Drude's, unscreened. All electrons are taken to have one mean free path λ, which isn't calculated. Correlations that make electrons heavier are left out."], "structure": {"cell": {"a": 3.987, "c": 17.155}, "sites": [["Hf", "2a", 0, 0, 0], ["Zr", "2a", 0, 0, 0.2382], ["Al", "2a", 0, 0, 0.4939], ["Al", "2a", 0, 0, 0.7445], ["Al", "4b", 0, 0.5, 0.1183], ["Al", "4b", 0, 0.5, 0.3702]], "relaxed_in": "r²SCAN", "starting_structure": "a calculated one from the Open Quantum Materials Database"}, "values": {"plasma_frequency_eV": 4.56, "rms_fermi_velocity_1e5_m_per_s": 7.34, "resistivity_times_mean_free_path_1e-16_ohm_m2": 18.4, "lowest_plasma_frequency_eV": 3.58, "highest_plasma_frequency_eV": 4.98, "resistivity_times_mean_free_path_along_best_axis_1e-16_ohm_m2": 15.4, "resistivity_times_mean_free_path_along_worst_axis_1e-16_ohm_m2": 29.7}, "ground_state": {"method": "r²SCAN", "program": "dft", "energy_above_hull_meV_per_atom": 0, "magnetic_order": "none"}, "notes_on_the_results": {"notes": ["The plasma frequency is 4.98 eV in the ab plane and 3.58 along c, with a root mean square of 4.56. On their own k-mesh, these sums have 0.25 states per eV and atom at the Fermi level.", "The resistivity times λ is 15.4 × 10⁻¹⁶ Ω m² in the ab plane and 29.7 along c, with a harmonic mean of 18.4."]}, "run_times": {"this_property": ["r²SCAN single point with band energies, 2 runs (8 atoms, 400 k-points): 12 s (bands at 60 k-points) and 19 s (bands at 157 k-points) on 4 vCPUs (AMD EPYC).", "r²SCAN single point with band energies, 3 runs (8 atoms, 400 k-points): from 10 s to 13 s (both of those: bands at 320 k-points) on 16 vCPUs (AMD EPYC), summing to 34 s.", "BoltzTraP2, band interpolation and Boltzmann transport, 3 runs (8 atoms): from 9 s (4 bands, 60 irreducible k-points) to 12 s (5 bands, 351 irreducible k-points) on 4 vCPUs (Intel Xeon), summing to 30 s.", "Together these used 13 vCPU-minutes."]}}